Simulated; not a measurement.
{"formula": "AgGaAl2", "space_group": "P4/mmm", "property": "electric field gradients and quadrupole couplings", "method": {"name": "r²SCAN", "program": "dft", "known_error": "In our tests on 74 crystals, 83 quadrupole couplings of various elements lay typically 10% from the measured ones, and within 25% four times in five, though small ones can be far off."}, "notes": ["The gradients are for atoms at rest. Vzz is the tensor's principal value of largest size. A coupling is the size of eQVzz/h, for the isotope's tabulated quadrupole moment Q (Stone, IAEA, INDC(NDS)-0833, 2021)."], "caution": "Some of these results are doubtful; see the notes after them.", "structure": {"cell": {"a": 2.877, "c": 8.025}, "sites": [["Ag", "1a", 0, 0, 0], ["Ga", "1b", 0, 0, 0.5], ["Al", "2h", 0.5, 0.5, 0.2443]], "relaxed_in": "r²SCAN", "starting_structure": "a calculated one from the Alexandria database"}, "values": {"sites": {"Ag": {"Vzz_1e21_V_per_m2": -1.09, "asymmetry": 0.0}, "Ga": {"Vzz_1e21_V_per_m2": -1.51, "asymmetry": 0.0, "isotope": "69Ga", "quadrupole_coupling_size_MHz": 6.23, "highest_NQR_line_MHz": 3.12}, "Al": {"Vzz_1e21_V_per_m2": 0.3, "asymmetry": 0.0, "Vzz_axis": "along c", "isotope": "27Al", "quadrupole_coupling_size_MHz": 1.08, "highest_NQR_line_MHz": 0.323}}}, "ground_state": {"method": "r²SCAN", "program": "dft", "energy_above_hull_meV_per_atom": 77, "magnetic_order": "none"}, "notes_on_the_results": {"notes": ["By Löwdin's projections, Al's p orbital along the axis of Vzz holds 0.77 electrons, and the two across it 0.72 each on average. These counts move charge from anions to cations, so they compare only between sites with like neighbours, and to about 0.03 electron. In our tests an imbalance of under 0.2 electron followed the gradient poorly.", "At Ag and Ga, a coarser mesh of k-points may change the gradient by up to a quarter, or by 0.04 × 10²¹ V/m² where it is small.", "The remaining notes are on the crystal's structure and ground state.", "Another structure of this formula, one from Alexandria in space group R-3m, lies 31 meV per atom below the crystal."]}, "run_times": {"this_property": ["r²SCAN single point with electric field gradients (4 atoms, 15,138 k-points): 16 s on 16 vCPUs (Intel Xeon).", "r²SCAN single point with electric field gradients (4 atoms, 5,600 k-points): 27 s on 4 vCPUs (Intel Xeon).", "r²SCAN single point (4 atoms, 3,240 k-points): 20 s on 4 vCPUs (Intel Xeon).", "Together these used 7.4 vCPU-minutes."]}}